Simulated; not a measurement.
{"formula": "Sc4Bi3Se", "space_group": "Cmmm", "property": "electron–phonon coupling and superconductivity", "method": {"name": "Harmonic phonons and their coupling to the electrons by linear response in PBEsol, with spin–orbit coupling, and then the isotropic Eliashberg equations, with an assumed μ* of 0.13, the conventional value (arXiv:cond-mat/9604124), which we take at the phonons' root mean square energy", "program": "dft", "known_error": "In our tests on 11 heavy superconductors it gave 0.4 to 3.4 times the measured transition temperatures, and typically 0.8 times."}, "notes": ["The mesh of phonons stands for a supercell 12 Å wide. The electrons' smearing of 0.4 eV, with which the phonons were calculated, can hide a weak charge-density wave. For the sums over the Fermi surface, the phonons and their coupling were interpolated onto a much denser mesh.", "A transition temperature of zero means that none was found down to 0.1 K.", "It's in PBEsol since we don't run r²SCAN's linear response with spin–orbit coupling."], "caution": "Some of these results are doubtful; see the notes after them.", "values": {"electron_phonon_coupling_lambda": 0.3, "lambda_by_the_element_that_moves": {"Sc": 0.16, "Bi": 0.09, "Se": 0.04}, "three_lowest_branches_share_of_lambda_percent": 13, "most_strongly_coupled_share_of_the_zone_that_gives_half_of_lambda_percent": 40, "superconducting_temperature_K": 0.0, "superconducting_temperature_at_other_mu_star_K": {"0.10": 0, "0.16": 0}, "superconducting_temperature_anisotropic_K": 0.0, "sommerfeld_coefficient_with_phonon_enhancement_mJ_per_K2_per_mol_of_formula_units": 10, "states_of_both_spins_at_fermi_level_per_eV_per_atom": 0.41, "plasma_energy_eV": 3.3, "root_mean_square_fermi_speed_1e6_m_per_s": 0.5, "coupling_weighted_logarithmic_mean_phonon_energy_meV": 15, "coupling_weighted_root_mean_square_phonon_energy_meV": 18, "lambda_times_mean_square_phonon_energy_meV2": 93, "phonon_energy_below_which_half_of_lambda_lies_meV": 17, "highest_phonon_energy_meV": 29}, "structure": {"cell": {"a": 8.296, "b": 11.714, "c": 4.135}, "sites": [["Sc", "4g", 0.2391, 0, 0], ["Sc", "4j", 0, 0.2432, 0.5], ["Bi", "2c", 0.5, 0, 0.5], ["Bi", "4e", 0.25, 0.25, 0], ["Se", "2d", 0, 0, 0.5]], "relaxed_in": "r²SCAN+rVV10", "starting_structure": "a calculated one from the Alexandria database"}, "ground_state": {"method": "r²SCAN+rVV10", "program": "dft", "energy_above_hull_meV_per_atom": 43, "magnetic_order": "none"}, "notes_on_the_results": {"notes": ["The values aren't for the structure given, but for the one to which it relaxes again in PBEsol without dispersion forces or spin–orbit coupling, where its volume is 2.2% smaller.", "With an eighth of the points on the mesh for the Fermi surface, λ comes out within 1%. The full mesh's density of states is within 3% of the converged one. The phonons' own mesh wasn't refined. The phonons were calculated directly at none of the wavevectors that would double the primitive cell, so an instability there could be missed."]}, "run_times": {"this_property": ["PBEsol single point, 2 runs (8 atoms): 6 s (54 k-points) and 28 s (432 k-points) on 4 vCPUs (Intel Xeon).", "PBEsol relaxation (8 atoms, 224 k-points, 5 steps): 34 s on 4 vCPUs (Intel Xeon).", "PBEsol+SOC DFPT electron–phonon coupling with its ground state, Boltzmann resistivity and Eliashberg equations (8 atoms, 243 k-points, 9-point q-mesh, 4,608-point fine k- and q-mesh): 61 min on 60 vCPUs (Intel Xeon).", "Together these used 61 vCPU-hours."]}}